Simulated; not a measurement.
{"formula": "Sc5TiAl4", "space_group": "P4/mmm", "property": "plasma frequency and Fermi velocity", "method": {"name": "r²SCAN", "program": "The DFT code and BoltzTraP2 26.3.1", "known_error": "In our tests on 28 metals, its plasma frequencies missed the measured ones by 13% in the median and were mostly too high, most of all in the magnets Fe and FeSn, at 1.7 and 2.6 times the measured."}, "notes": ["BoltzTraP2 interpolated the bands from 360 irreducible k-points. The sums over the Fermi surface are at 300 K, without spin–orbit coupling. The plasma frequency is Drude's, unscreened. All electrons are taken to have one mean free path λ, which isn't calculated. Correlations that make electrons heavier are left out.", "These are the figures of the magnetic order that is given, and can change much with that order."], "caution": "The crystal's structure or ground state is in some doubt; see the notes after the results.", "values": {"plasma_frequency_eV": 2.61, "rms_fermi_velocity_1e5_m_per_s": 3.25, "resistivity_times_mean_free_path_1e-16_ohm_m2": 26.1, "lowest_plasma_frequency_eV": 1.28, "highest_plasma_frequency_eV": 3.06, "resistivity_times_mean_free_path_along_best_axis_1e-16_ohm_m2": 19.3, "resistivity_times_mean_free_path_along_worst_axis_1e-16_ohm_m2": 87.4}, "structure": {"cell": {"a": 3.36, "c": 17.388}, "sites": [["Sc", "1a", 0, 0, 0], ["Sc", "2g", 0, 0, 0.1953], ["Sc", "2g", 0, 0, 0.3929], ["Ti", "1d", 0.5, 0.5, 0.5], ["Al", "2h", 0.5, 0.5, 0.0975], ["Al", "2h", 0.5, 0.5, 0.2948]], "relaxed_in": "r²SCAN", "starting_structure": "a calculated one from the Alexandria database"}, "ground_state": {"method": "r²SCAN", "program": "dft", "energy_above_hull_meV_per_atom": 40, "magnetic_order": "antiferromagnetic"}, "notes_on_the_results": {"notes": ["The plasma frequency is 3.06 eV in the ab plane and 1.28 along c, with a root mean square of 2.61. On their own k-mesh, these sums have 0.48 states per eV and atom at the Fermi level.", "The resistivity times λ is 19.3 × 10⁻¹⁶ Ω m² in the ab plane and 87.4 along c, with a harmonic mean of 26.1.", "The remaining notes are on the crystal's structure and ground state.", "Only some starts reach its moments, and DFT often gives such a metal moments that the real one lacks, so this one's may not be real."]}, "run_times": {"this_property": ["r²SCAN single point with band energies, 7 runs (20 atoms, 256 k-points, spin-polarised): from 30 s (bands at 30 k-points) to 74 s (bands at 320 k-points) on 16 vCPUs (AMD EPYC), summing to 6.0 min.", "BoltzTraP2, band interpolation and Boltzmann transport, 4 runs (20 atoms, 20 bands): from 3 s (30 irreducible k-points) to 5 s (360 irreducible k-points) on 4 vCPUs (AMD EPYC), summing to 15 s.", "Together these used 97 vCPU-minutes."]}}